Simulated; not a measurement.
{"formula": "AgZr2TeO8", "space_group": "C2/m", "property": "electric field gradients and quadrupole couplings", "method": {"name": "r²SCAN", "program": "dft", "known_error": "In our tests on 74 crystals, none a known magnet or with a U, 83 quadrupole couplings lay typically 10% from the measured ones, but small ones can be far off, and in four salts with nearly degenerate d orbitals Fe's Mössbauer splittings were mostly 1.6 to 3 times too large."}, "notes": ["The gradients are for atoms at rest. Vzz is the tensor's principal value of largest size. A coupling is the size of eQVzz/h, for the isotope's tabulated quadrupole moment Q (Stone, IAEA, INDC(NDS)-0833, 2021). A site's number counts its element's sites in the structure's order.", "Spin–orbit coupling is left out, which can move the gradients at and beside Te. In our tests it moved some heavy elements' by next to nothing, and Bi's in Bi₂Se₃ by over half.", "The gradients are those of the magnetic state, whose order, uneven filling of the orbitals or slight distortion can give a site a gradient or an asymmetry that the structure's symmetry forbids. Where it makes a site's atoms differ, the largest is given. An NQR line leaves out the hyperfine field of that order, which would split it.", "The remaining notes are on the crystal's structure and ground state.", "r²SCAN can choose the wrong magnetic order, or give one to a crystal that really has none."], "caution": "The crystal's structure or ground state is in some doubt; see the notes after the results.", "structure": {"cell": {"a": 6.75, "b": 6.682, "c": 6.663, "beta": 91.51}, "sites": [["Ag", "2a", 0, 0, 0], ["Zr", "4i", 0.4961, 0, 0.2448], ["Te", "2c", 0, 0, 0.5], ["O", "4g", 0, 0.3131, 0], ["O", "4h", 0, 0.2904, 0.5], ["O", "4i", 0.1881, 0, 0.2861], ["O", "4i", 0.2029, 0, 0.7029]], "relaxed_in": "r²SCAN", "starting_structure": "a calculated one from the Alexandria database"}, "values": {"sites": {"Ag": {"Vzz_1e21_V_per_m2": -10.2, "asymmetry": 0.67}, "Zr": {"Vzz_1e21_V_per_m2": 8.36, "asymmetry": 0.33, "isotope": "91Zr", "quadrupole_coupling_size_MHz": 35.6, "highest_NQR_line_MHz": 10.5}, "Te": {"Vzz_1e21_V_per_m2": -6.31, "asymmetry": 0.67}, "O1": {"Vzz_1e21_V_per_m2": 6.29, "asymmetry": 0.1, "Vzz_axis": "along b (towards a neighbouring Ag)", "isotope": "17O", "quadrupole_coupling_size_MHz": 3.9, "highest_NQR_line_MHz": 1.17}, "O2": {"Vzz_1e21_V_per_m2": 11.3, "asymmetry": 0.55, "Vzz_axis": "along b (towards a neighbouring Te)", "isotope": "17O", "quadrupole_coupling_size_MHz": 6.99, "highest_NQR_line_MHz": 1.99}, "O3": {"Vzz_1e21_V_per_m2": 10.4, "asymmetry": 0.69, "Vzz_axis": "towards a neighbouring Te", "isotope": "17O", "quadrupole_coupling_size_MHz": 6.43, "highest_NQR_line_MHz": 1.79}, "O4": {"Vzz_1e21_V_per_m2": 11.6, "asymmetry": 0.26, "Vzz_axis": "towards a neighbouring Te", "isotope": "17O", "quadrupole_coupling_size_MHz": 7.16, "highest_NQR_line_MHz": 2.12}}}, "ground_state": {"method": "r²SCAN", "program": "dft", "energy_above_hull_meV_per_atom": 38, "magnetic_order": "antiferromagnetic"}, "notes_on_the_results": {"notes": ["By Löwdin's projections, O2's p orbital along the axis of Vzz holds 1.51 electrons, and the two across it 1.79 each on average; O3's p orbital along the axis of Vzz holds 1.51 electrons, and the two across it 1.77 each on average; O4's p orbital along the axis of Vzz holds 1.49 electrons, and the two across it 1.79 each on average. These counts move charge from anions to cations, so they compare only between sites with like neighbours, and to about 0.03 electron. In our tests such counts followed large changes of a gradient, but not always those of about 10%.", "The remaining notes are on the crystal's structure and ground state.", "Without a U, the gap in r²SCAN of a compound with moments on an open d shell can be several times too narrow."]}, "run_times": {"this_property": ["r²SCAN single point with electric field gradients (24 atoms, 128 k-points, spin-polarised): 36 s on 16 vCPUs (AMD EPYC).", "r²SCAN single point (24 atoms, 128 k-points, spin-polarised): 73 s on 16 vCPUs (AMD EPYC).", "Together these used 29 vCPU-minutes."]}}